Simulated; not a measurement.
{"formula": "Ag2MnAuBr6", "space_group": "R3", "property": "band gap", "method": {"name": "HSE06, without phonons or spin–orbit coupling", "program": "dft", "known_error": "In our tests HSE06 and r²SCAN disagreed on which magnets are half-metals, as on Co₂MnSi and Co₂FeSi, and we have no test of one spin's gap against measurement."}, "notes": ["HSE06 exaggerates a metal's splitting of the spins, and can make a half-metal of one that really has no such gap, or no moments.", "The calculation keeps the crystal's symmetry, so it could miss a gap that needs orbitals or charges to order, or atoms to pair.", "The remaining notes are on the crystal's structure and ground state.", "r²SCAN+U+rVV10 can choose the wrong magnetic order, or give one to a crystal that really has none."], "caution": "The crystal's structure or ground state is in some doubt; see the notes after the results.", "structure": {"cell": {"a": 6.983, "c": 18.652}, "sites": [["Ag", "3a", 0, 0, 0], ["Ag", "3a", 0, 0, 0.4138], ["Mn", "3a", 0, 0, 0.6764], ["Au", "3a", 0, 0, 0.2568], ["Br", "9b", 0.0196, 0.7057, 0.5855], ["Br", "9b", 0.0364, 0.3293, 0.7555]], "relaxed_in": "r²SCAN+U+rVV10 (U = 1.7 eV on Mn)", "starting_structure": "a calculated one from the Alexandria database"}, "values": {"band_gap_eV": 0.0, "gap_of_one_spin_eV": 3.2, "sizes_of_the_largest_moments_within_atomic_spheres_μB": {"Mn": 4.49, "Ag": 0.16, "Au": 0.1}}, "ground_state": {"method": "r²SCAN+U+rVV10", "program": "dft", "energy_above_hull_meV_per_atom": 86, "band_gap_eV": 0.0, "band_gap_with_spin_orbit_eV": 0.0, "magnetic_order": "ferromagnetic"}, "notes_on_the_results": {"notes": ["It is a half-metal in HSE06: the minority spin has a gap of 3.20 eV, with the Fermi level about 0.2 eV above the gap's lower edge.", "In r²SCAN+U+rVV10 it isn't a half-metal.", "The remaining notes are on the crystal's structure and ground state.", "The crystal comes out as a metal with its U, which suits insulators: a U favours moments, and an order of charges or orbitals that would open a gap can be missed."]}, "run_times": {"this_property": ["HSE06 single point with band energies, 2 runs (10 atoms, 4×4×4 k-mesh, bands at 3 k-points, spin-polarised): 91 s to 2.2 min each on 16 vCPUs (Intel Xeon).", "PBEsol+U single point, 2 runs (10 atoms, 16 k-points, spin-polarised): 7 to 8 s each on 4 vCPUs (Intel Xeon).", "PBEsol+U search for the lowest filling of the orbitals (10 atoms, 16 k-points, spin-polarised, light settings): 7 s on 4 vCPUs (Intel Xeon).", "Together these used 62 vCPU-minutes."]}}